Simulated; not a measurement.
{"formula": "AgGa", "space_group": "P-6m2", "property": "plasma frequency and Fermi velocity", "method": {"name": "r²SCAN", "program": "The DFT code and BoltzTraP2 26.3.1", "known_error": "In our tests on 28 metals, its plasma frequencies missed the measured ones by 13% in the median and were mostly too high, most of all in the magnets Fe and FeSn, at 1.7 and 2.6 times the measured."}, "notes": ["BoltzTraP2 interpolated the bands from 416 irreducible k-points. The sums over the Fermi surface are at 300 K, without spin–orbit coupling. The plasma frequency is Drude's, unscreened. All electrons are taken to have one mean free path λ, which isn't calculated. Correlations that make electrons heavier are left out."], "caution": "The crystal's structure or ground state is in some doubt; see the notes after the results.", "structure": {"cell": {"a": 2.967, "c": 4.449}, "sites": [["Ag", "1a", 0, 0, 0], ["Ga", "1d", "1/3", "2/3", 0.5]], "relaxed_in": "r²SCAN", "starting_structure": "a calculated one from the Open Quantum Materials Database"}, "values": {"plasma_frequency_eV": 7.87, "rms_fermi_velocity_1e5_m_per_s": 12.7, "resistivity_times_mean_free_path_1e-16_ohm_m2": 10.6, "lowest_plasma_frequency_eV": 7.84, "highest_plasma_frequency_eV": 7.89, "resistivity_times_mean_free_path_along_best_axis_1e-16_ohm_m2": 10.5, "resistivity_times_mean_free_path_along_worst_axis_1e-16_ohm_m2": 10.7}, "ground_state": {"method": "r²SCAN", "program": "dft", "energy_above_hull_meV_per_atom": 50, "magnetic_order": "none"}, "notes_on_the_results": {"notes": ["The plasma frequency is 7.89 eV in the ab plane and 7.84 along c, with a root mean square of 7.87. On their own k-mesh, these sums have 0.25 states per eV and atom at the Fermi level.", "The resistivity times λ is 10.5 × 10⁻¹⁶ Ω m² in the ab plane and 10.7 along c, with a harmonic mean of 10.6.", "The remaining notes are on the crystal's structure and ground state.", "Another structure of this formula, one built by analogy with a form of AuGa, in space group Pnma, lies 23 meV per atom below the crystal."]}, "run_times": {"this_property": ["r²SCAN single point with band energies, 3 runs (2 atoms, 1,521 k-points): from 7 s (bands at 180 k-points) to 10 s (bands at 320 k-points) on 4 vCPUs (AMD EPYC), summing to 26 s.", "BoltzTraP2, band interpolation and Boltzmann transport, 2 runs (2 atoms, 2 bands): 7 s (180 irreducible k-points) and 8 s (416 irreducible k-points) on 4 vCPUs (AMD EPYC).", "Together these used 2.7 vCPU-minutes."]}}